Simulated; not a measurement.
{"formula": "SrY2Rh9", "space_group": "R-3m", "property": "orbital make-up of the electronic states", "method": {"name": "r²SCAN, with Löwdin's projections of the states", "program": "our DFT code", "known_error": "In our tests on 61 crystals, our DFT code and VASP agreed within 0.05 eV on a centre and 1 point on a share nine times in ten, but another choice of orbitals often changes a share by 10 to 60% of itself, and typically moves a centre by 0.1 eV, or by 0.3 for an early metal's d and 0.7 for a metal's p."}, "notes": ["Our DFT code projects the states on free atoms' orbitals, made orthogonal by Löwdin's method, and our own script averages over energy, so counts and shares are approximate.", "A shell's centre is the mean energy of the middle 80% of its filled states, over all its element's atoms, and its marks are the means around their 10% and 90% points. Its count includes its share of the bonds, so a formally empty shell has one too.", "Energies are from the Fermi level, and states are counted down to −12 eV, or −17 for Y 4d. A shell may have gaps between its marks, so its centre is a mean and needn't be a level. Weight in a distant band can pull a mark far out, and the centre too.", "Densities of states are of both spins, and are converged to about 5%, except beside narrow peaks and in dips. Those at the Fermi level are averaged over about 0.1 eV, so beside a steep edge they take in its tail.", "The rest of the states lies in shells that aren't named, such as most elements' outer s, or in no orbital, as between the atoms. Most metals' empty p shells aren't projected on, so their neighbours' counts and shares take in part of that weight.", "The empty d shell of Sr is projected on for the shares, and not for the counts.", "The d shells of Sr and Y are wide enough to take in part of the neighbours' states, so their weight in the filled states and at the Fermi level can be too high."], "structure": {"cell": {"a": 5.282, "c": 25.943}, "sites": [["Sr", "3a", 0, 0, 0], ["Y", "6c", 0, 0, 0.1385], ["Rh", "3b", 0, 0, 0.5], ["Rh", "6c", 0, 0, 0.3325], ["Rh", "18h", 0.167, 0.833, 0.2504]], "relaxed_in": "r²SCAN", "starting_structure": "a calculated one from the Alexandria database"}, "values": {"filled_shells": {"Y 4d": {"electrons_per_atom": 2.0, "centre_eV": -2.31, "lower_mark_eV": -4.2, "upper_mark_eV": -0.7}, "Rh 4d": {"electrons_per_atom": 8.3, "centre_eV": -2.48, "lower_mark_eV": -4.4, "upper_mark_eV": -0.5}}, "states_at_the_fermi_level_per_eV_per_atom": 0.97, "mean_states_per_eV_per_atom_in_ranges_from_the_fermi_level": {"−1.5 to 0 eV": 1.44, "−0.3 to 0 eV": 1.12, "0 to 0.3 eV": 0.82, "0 to 1.5 eV": 0.68}, "shares_at_the_fermi_level_percent": {"Rh 4d": 86, "Y 4d": 4, "Sr 4d": 2, "the rest": 8}, "states_at_the_fermi_level_per_eV_per_atom_of_its_element": {"Sr 4d": 0.27, "Y 4d": 0.22, "Rh 4d": 1.11}}, "ground_state": {"method": "r²SCAN", "program": "our DFT code", "energy_above_hull_meV_per_atom": 0, "magnetic_order": "none"}, "notes_on_the_results": {"notes": ["Within 1.5 eV of the Fermi level the density of states, per eV and atom and averaged over about 0.1 eV, is highest (1.66) at −0.95 eV. Within 1.5 eV of the Fermi level it is lowest (0.39) at the upper end of that range."]}, "run_times": {"this_property": ["Our DFT code, r²SCAN single point with density of states, 2 runs (12 atoms, 8×8×8 k-mesh, 15×15×15 k-mesh for the density of states): 44 to 50 s each on 16 vCPUs (AMD EPYC).", "Of these, the runs added for the analysis of the shells (methods run: r²SCAN) used 13 vCPU-minutes.", "Of these, the runs added for the analysis of the Fermi level (methods run: r²SCAN) used 12 vCPU-minutes.", "A calculation may also rest on runs that weren't added for it."]}}